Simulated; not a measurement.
{"formula": "Zn2InVO6", "space_group": "C2/c", "property": "orbital make-up of the electronic states", "method": {"name": "r²SCAN, with Löwdin's projections of the states", "program": "our DFT code", "known_error": "In our tests on 61 crystals, our DFT code and VASP agreed within 0.05 eV on a centre and 1 point on a share nine times in ten, but another choice of orbitals often changes a share by 10 to 60% of itself, and typically moves a centre by 0.1 eV, or by 0.3 for an early metal's d and 0.7 for a metal's p."}, "notes": ["Our DFT code projects the states on free atoms' orbitals, made orthogonal by Löwdin's method, and our own script averages over energy, so counts and shares are approximate.", "A shell's centre is the mean energy of the middle 80% of its filled states, over all its element's atoms, and its marks are the means around their 10% and 90% points. Its count includes its share of the bonds, so a formally empty shell has one too.", "What a shell has below the lowest energy that is counted, as in the 2s bands of N, O and F, is left out, so its count can be short.", "In our tests against measurement (in arXiv:1505.05245 and arXiv:2007.11150), r²SCAN put the d states of Zn and Cd 1.6 to 3.2 eV too high.", "Energies are from the valence-band top, and states are counted down to −12 eV, or −17 for Zn 3d and In 5s. A shell may have gaps between its marks, so its centre is a mean and needn't be a level. Weight in a distant band can pull a mark far out, and the centre too.", "The shares of the highest filled and the lowest empty state are means over any states that are degenerate with them. Those within 0.3 eV can differ, since a flatter band nearby can outweigh that state.", "The rest of the states lies in shells that aren't named, such as most elements' outer s, or in no orbital, as between the atoms. Most metals' empty p shells aren't projected on, so their neighbours' counts and shares take in part of that weight.", "These states are calculated without spin–orbit coupling, which would split In 5p.", "The remaining notes are on the crystal's structure and ground state.", "In our tests on thirteen oxides of pentavalent V, the gap in r²SCAN was from 13% narrower than the measured one to 30% wider, and more often wider."], "values": {"filled_shells": {"Zn 3d": {"electrons_per_atom": 9.9, "centre_eV": -4.22, "lower_mark_eV": -5.2, "upper_mark_eV": -2.2}, "In 5s": {"electrons_per_atom": 0.6, "centre_eV": -5.01, "lower_mark_eV": -6.1, "upper_mark_eV": -1.8}, "In 5p": {"electrons_per_atom": 0.7, "centre_eV": -3.82, "lower_mark_eV": -5.3, "upper_mark_eV": -1.4}, "V 3d": {"electrons_per_atom": 2.9, "centre_eV": -3.75, "lower_mark_eV": -5.4, "upper_mark_eV": -1.6}, "O 2p": {"electrons_per_atom": 5.0, "centre_eV": -2.65, "lower_mark_eV": -5.2, "upper_mark_eV": -0.6}}, "shares_within_0.3_eV_of_the_valence_band_top_percent": {"O 2p": 75, "Zn 3d": 19, "V 3d": 2, "the rest": 4}, "shares_within_0.3_eV_of_the_conduction_band_bottom_percent": {"V 3d": 55, "O 2p": 18, "In 5s": 11, "In 5p": 1, "the rest": 14}, "shares_of_the_highest_filled_state_percent": {"O 2p": 74, "Zn 3d": 21, "V 3d": 1, "In 5p": 1, "the rest": 3}, "shares_of_the_lowest_empty_state_percent": {"V 3d": 61, "O 2p": 16, "In 5s": 13, "In 5p": 1, "the rest": 9}}, "structure": {"cell": {"a": 11.574, "b": 6.658, "c": 6.624, "beta": 105.14}, "sites": [["Zn", "8f", 0.2341, 0.093, 0.1414], ["In", "4e", 0, 0.8535, 0.25], ["V", "4e", 0, 0.3385, 0.25], ["O", "8f", 0.0493, 0.171, 0.0881], ["O", "8f", 0.1098, 0.4839, 0.3877], ["O", "8f", 0.1869, 0.1308, 0.8067]], "relaxed_in": "r²SCAN", "starting_structure": "a calculated one from the Alexandria database"}, "ground_state": {"method": "r²SCAN", "program": "our DFT code", "energy_above_hull_meV_per_atom": 80, "magnetic_order": "none"}, "run_times": {"this_property": ["Our DFT code, r²SCAN single point with density of states (20 atoms, 100 k-points, 900-point k-mesh for the density of states): 37 s on 16 vCPUs (AMD EPYC)."]}}